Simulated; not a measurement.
{"material": "amorphous SiO₂/largely crystalline HfO₂ with an oxide layer of 50% Dy and 50% Po", "family": "dipole layers between amorphous silica and largely crystalline hafnia", "design": {"dopant": "Dy", "codopant": "Po", "share": 50}, "added_cations_1e14_per_cm2": {"Dy": 3.63, "Po": 3.63}, "method": "Learned potentials made this structure. NEP89 quenched the two films, and PET-MAD relaxed them, and then, with every mass set to 25 u, melted the middle of the stack at 5000 K, held it at 3200 K for 4.5 ps, cooled it to 1400 K in 9 ps and then to 100 K, and relaxed it. r²SCAN in our DFT code at 500 eV (PAW, Γ point, dipole correction) then relaxed it for up to 12 steps, towards 0.12 eV/Å. Atoms tagged 0 stayed where the potentials put them, and those tagged 2 moved as one body. The undoped stacks' and crystalline oxides' values were calculated beforehand in our DFT code, with the same PAW files. A threshold shift is the vacuum step of a blank, which is the same stack with a layer of HfO₂, less this stack's. The learned potential is poor for open 4f shells, so it melted Y in place of Dy, and only the DFT relaxation tells the two apart. There Dy is trivalent, with its 4f electrons held in the core, so their levels are left out of the gap.", "check_against_measurements": "This method missed its check: for six elements, differences between mean shifts were 0.32 V off, where 0.25 was allowed and predicting no change gives 0.44. That supports a large change's direction, and not its size. The other quantities are unchecked. Measured with Dy alone, in other stacks: about −0.25 V from a 1 nm cap, of which an unknown share reached the interface (Van Elshocht et al., Journal of Vacuum Science and Technology B 27, 209, 2009). No measured shift was compared for Po.", "limits": "There is no silicon channel, gate metal or fixed charge, and the layer was put at the interface by hand. The potentials have no explicit long-range electrostatics. PET-MAD's energies favour large dipoles more than r²SCAN's do, so it probably exaggerates differences between layers. The slab's free faces can set its gap. The melt's height is fixed by an assumed volume for each oxide, which the added thickness mostly repeats.", "note": "This is one small glass. Its step scatters from glass to glass by 0.6 to 1.2 V, depending on the layer, so only the mean of many is a prediction. A state's shares are as our DFT code divides it among the atoms, and another division would give other shares.", "caution": "Some of these results are doubtful; see the notes after them.", "zero_of_the_shifts": "The blank only adds HfO₂ to HfO₂, which should shift nothing, yet its vacuum step lies 0.26 ± 0.05 V from that of the stack with no layer, for an unknown cause. So the zero of these shifts is unsure by about that much, and those from the blank were mostly more negative than the measured ones.", "threshold_shift_of_all_cells_V": {"mean": -0.681, "standard_error": 0.073, "cells": 126, "mean_from_the_stack_with_no_layer": -0.402}, "r2SCAN": {"vacuum_step_hafnia_less_silica_eV": -1.091, "slab_gap_eV": 4.006, "highest_filled_state_shares": {"Si": 0.03, "O": 0.95, "Hf": 0.0, "Po": 0.01, "Dy": 0.01}, "lowest_empty_state_shares": {"Si": 0.01, "O": 0.48, "Hf": 0.06, "Po": 0.43, "Dy": 0.02}, "threshold_shift_V": -0.382, "largest_force_left_eV_per_angstrom": 0.265, "dopants": {"Dy": {"effective_coordination_number": 5.3, "oxygen_bond_angstrom": 2.283, "share_of_its_oxygens_on_Si": 0.28, "share_of_its_oxygens_on_Hf": 0.56}, "Po": {"effective_coordination_number": 3.28, "oxygen_bond_angstrom": 2.033, "share_of_its_oxygens_on_Si": 0.08, "share_of_its_oxygens_on_Hf": 0.58}}, "Si_O_Si_bridges": 45, "oxygens_on_one_Si": 6, "O_O_bonds": 0}, "structure_from_the_learned_potentials": {"cell_angstrom": [10.5, 10.5, 29.0], "elements": "Si Si O O O O O Si O O Si O O O Si O O O Si O O Si Si O O O O Si O O O O Si O Si O Si O Si O O O O O Si O Si Si Si O O Si Si O O O O O O Si O O O O O Si O Si Si O Si O O O O Hf O Hf Hf Hf O O O O O O Hf Hf Hf O O O Hf Hf Hf O O O O O Hf O O O O Hf Hf O O Hf O Hf O O O Hf Hf O O O Hf Hf O O Hf O Hf Hf O Hf O Hf O O O O O O O O O O O O Po Po O Po Dy O O O O O O O O O Po O Dy Dy Dy O O O", "tags": "0001110101000000110010010001101100011110110111111000000001011011000101102221221221121121121221121121222211112222121212121211112221221111111122221111111111111111111111", "positions_angstrom": [[7.484, 8.54, 6.026], [7.099, 0.85, 6.014], [1.597, 6.34, 5.684], [5.511, 0.736, 11.866], [5.454, 4.522, 12.013], [8.143, 0.361, 11.31], [4.735, 9.194, 8.692], [2.426, 0.135, 10.62], [6.748, 2.186, 5.148], [0.942, 0.748, 10.54], [2.865, 2.581, 6.151], [6.34, 3.605, 7.258], [8.898, 7.745, 6.072], [1.711, 3.65, 5.714], [1.023, 4.974, 6.325], [5.766, 0.5, 6.914], [3.656, 7.42, 11.918], [8.062, 4.791, 11.657], [5.43, 6.338, 5.789], [4.28, 2.982, 5.511], [6.874, 2.62, 10.762], [6.027, 9.98, 8.164], [9.657, 0.68, 7.844], [10.2, 9.349, 11.811], [5.428, 6.012, 7.404], [2.886, 7.628, 7.64], [1.308, 4.886, 7.927], [3.935, 4.066, 11.628], [1.611, 6.481, 10.197], [9.919, 5.189, 6.133], [6.488, 0.398, 9.389], [2.774, 5.07, 12.103], [6.574, 5.019, 8.041], [10.076, 2.051, 8.639], [5.82, 3.424, 5.718], [1.606, 3.12, 9.91], [6.759, 1.013, 10.848], [3.649, 2.662, 12.437], [2.226, 6.629, 11.757], [6.456, 7.503, 5.36], [3.425, 1.203, 9.915], [9.924, 5.049, 9.803], [7.07, 8.876, 7.574], [1.212, 7.421, 12.73], [6.706, 4.191, 11.011], [6.457, 4.927, 9.615], [9.625, 4.424, 11.283], [4.185, 1.133, 12.706], [9.036, 9.621, 10.665], [3.097, 2.569, 7.75], [2.08, 8.963, 5.554], [1.762, 10.338, 6.385], [2.645, 7.499, 6.036], [8.332, 1.097, 7.034], [2.472, 10.2, 7.828], [7.482, 9.965, 5.214], [10.321, 6.966, 8.084], [2.515, 9.126, 10.046], [4.007, 6.961, 5.346], [0.615, 5.873, 9.052], [2.963, 0.074, 12.181], [2.395, 1.121, 5.63], [9.431, 10.105, 9.088], [4.017, 3.763, 10.029], [0.201, 0.15, 6.714], [9.241, 6.435, 6.963], [7.943, 5.784, 7.654], [0.316, 2.162, 10.065], [3.154, 8.936, 8.562], [8.253, 8.219, 10.724], [3.047, 2.679, 9.328], [5.884, 4.93, 5.062], [5.584, 4.082, 21.922], [5.586, 7.582, 21.915], [8.112, 0.589, 22.116], [0.606, 7.685, 19.641], [8.109, 7.587, 22.113], [4.328, 0.582, 23.499], [7.929, 2.133, 18.66], [9.577, 4.085, 23.511], [2.858, 7.579, 22.106], [4.443, 8.765, 18.765], [5.876, 9.416, 15.343], [0.337, 0.595, 21.918], [6.679, 4.877, 15.519], [1.722, 5.867, 20.238], [4.329, 4.08, 23.505], [8.263, 3.483, 15.677], [0.611, 0.507, 19.801], [5.618, 2.334, 23.879], [9.173, 3.664, 19.284], [0.333, 4.082, 21.928], [9.578, 7.585, 23.5], [8.147, 5.508, 18.512], [0.465, 4.203, 19.816], [3.178, 2.328, 23.934], [1.667, 9.355, 20.34], [4.116, 2.68, 19.131], [0.369, 9.337, 23.862], [1.704, 2.799, 15.844], [1.746, 9.333, 22.395], [0.336, 7.581, 21.917], [2.862, 0.585, 22.109], [3.179, 9.33, 23.92], [9.838, 6.14, 19.428], [5.568, 1.005, 15.922], [5.503, 3.98, 19.795], [8.428, 7.875, 14.065], [8.428, 5.84, 23.933], [9.581, 0.586, 23.502], [5.588, 0.592, 21.92], [1.742, 2.332, 22.408], [1.797, 4.1, 18.252], [5.617, 9.333, 23.867], [9.575, 3.392, 14.274], [6.994, 5.835, 22.404], [2.84, 2.354, 17.446], [8.109, 4.085, 22.125], [6.788, 3.914, 18.234], [3.179, 5.835, 23.93], [5.807, 7.616, 19.657], [6.996, 9.337, 22.403], [6.885, 5.704, 20.299], [5.306, 6.829, 14.437], [9.886, 0.009, 17.046], [8.385, 9.507, 16.41], [4.326, 7.58, 23.494], [1.741, 5.83, 22.407], [8.43, 9.336, 23.931], [2.906, 5.775, 18.331], [0.368, 5.837, 23.879], [6.994, 2.336, 22.41], [0.748, 9.778, 15.804], [3.852, 5.602, 16.618], [6.633, 9.324, 20.283], [6.686, 2.286, 20.298], [4.484, 5.78, 19.485], [7.084, 7.199, 18.163], [9.279, 0.79, 19.19], [3.89, 0.567, 17.216], [8.43, 2.335, 23.938], [5.617, 5.834, 23.871], [0.37, 2.332, 23.882], [2.858, 4.081, 22.122], [7.303, 7.925, 15.731], [4.781, 4.661, 15.083], [10.461, 5.205, 12.362], [1.044, 3.142, 13.955], [5.178, 0.341, 19.458], [4.488, 2.875, 16.279], [9.006, 1.958, 16.854], [2.998, 8.759, 14.716], [10.36, 9.171, 18.554], [1.424, 0.83, 17.976], [1.893, 7.45, 18.062], [6.478, 0.962, 17.819], [1.3, 2.366, 20.291], [0.827, 1.239, 13.56], [4.607, 8.454, 13.513], [8.906, 5.061, 16.772], [2.65, 9.292, 16.943], [9.414, 7.252, 12.297], [1.098, 9.611, 13.602], [4.34, 0.833, 14.242], [9.871, 2.82, 11.193], [6.852, 2.173, 15.082]]}, "structure_after_r2SCAN": {"cell_angstrom": [10.5, 10.5, 29.0], "elements": "Si Si O O O O O Si O O Si O O O Si O O O Si O O Si Si O O O O Si O O O O Si O Si O Si O Si O O O O O Si O Si Si Si O O Si Si O O O O O O Si O O O O O Si O Si Si O Si O O O O Hf O Hf Hf Hf O O O O O O Hf Hf Hf O O O Hf Hf Hf O O O O O Hf O O O O Hf Hf O O Hf O Hf O O O Hf Hf O O O Hf Hf O O Hf O Hf Hf O Hf O Hf O O O O O O O O O O O O Po Po O Po Dy O O O O O O O O O Po O Dy Dy Dy O O O", "tags": "0001110101000000110010010001101100011110110111111000000001011011000101102221221221121121121221121121222211112222121212121211112221221111111122221111111111111111111111", "positions_angstrom": [[7.484, 8.54, 6.026], [7.099, 0.85, 6.014], [1.597, 6.34, 5.684], [5.542, 0.675, 11.85], [5.479, 4.471, 12.01], [8.155, 0.273, 11.3], [4.735, 9.194, 8.692], [2.431, 0.106, 10.602], [6.748, 2.186, 5.148], [0.953, 0.721, 10.518], [2.865, 2.581, 6.151], [6.34, 3.605, 7.258], [8.898, 7.745, 6.072], [1.711, 3.65, 5.714], [1.023, 4.974, 6.325], [5.766, 0.5, 6.914], [3.667, 7.381, 11.87], [8.08, 4.749, 11.65], [5.43, 6.338, 5.789], [4.28, 2.982, 5.511], [6.911, 2.578, 10.767], [6.027, 9.98, 8.164], [9.657, 0.68, 7.844], [10.234, 9.303, 11.777], [5.428, 6.012, 7.404], [2.886, 7.628, 7.64], [1.308, 4.886, 7.927], [3.963, 4.01, 11.626], [1.618, 6.442, 10.187], [9.919, 5.189, 6.133], [6.508, 0.394, 9.377], [2.8, 5.014, 12.098], [6.574, 5.019, 8.041], [10.076, 2.051, 8.639], [5.82, 3.424, 5.718], [1.622, 3.095, 9.918], [6.791, 0.971, 10.845], [3.7, 2.605, 12.449], [2.254, 6.577, 11.733], [6.456, 7.503, 5.36], [3.437, 1.173, 9.904], [9.929, 5.032, 9.814], [7.07, 8.876, 7.574], [1.233, 7.355, 12.707], [6.728, 4.15, 11.004], [6.465, 4.896, 9.614], [9.641, 4.38, 11.288], [4.21, 1.056, 12.682], [9.077, 9.566, 10.624], [3.097, 2.569, 7.75], [2.08, 8.963, 5.554], [1.762, 10.338, 6.385], [2.645, 7.499, 6.036], [8.332, 1.097, 7.034], [2.472, 10.2, 7.828], [7.482, 9.965, 5.214], [10.321, 6.966, 8.084], [2.502, 9.096, 10.034], [4.007, 6.961, 5.346], [0.605, 5.862, 9.047], [3.0, 0.011, 12.142], [2.395, 1.121, 5.63], [9.452, 10.096, 9.068], [4.042, 3.717, 10.029], [0.201, 0.15, 6.714], [9.241, 6.435, 6.963], [7.943, 5.784, 7.654], [0.329, 2.138, 10.058], [3.154, 8.936, 8.562], [8.371, 8.13, 10.601], [3.059, 2.649, 9.325], [5.884, 4.93, 5.062], [5.692, 3.856, 21.795], [5.694, 7.356, 21.789], [8.22, 0.362, 21.99], [0.7, 7.47, 19.531], [8.217, 7.36, 21.986], [4.436, 0.356, 23.373], [8.015, 1.934, 18.555], [9.685, 3.858, 23.385], [2.966, 7.353, 21.98], [4.542, 8.551, 18.691], [5.925, 9.253, 15.256], [0.445, 0.369, 21.791], [6.731, 4.731, 15.376], [1.826, 5.66, 20.119], [4.437, 3.854, 23.378], [8.287, 3.311, 15.589], [0.7, 0.286, 19.686], [5.725, 2.108, 23.752], [9.285, 3.452, 19.147], [0.441, 3.856, 21.802], [9.686, 7.359, 23.374], [8.263, 5.298, 18.392], [0.574, 3.985, 19.697], [3.286, 2.102, 23.807], [1.771, 9.141, 20.207], [4.211, 2.512, 19.02], [0.477, 9.111, 23.736], [1.779, 2.653, 15.754], [1.854, 9.107, 22.268], [0.443, 7.355, 21.791], [2.97, 0.359, 21.982], [3.287, 9.104, 23.794], [9.945, 5.925, 19.309], [5.632, 0.812, 15.859], [5.615, 3.779, 19.679], [8.378, 7.73, 13.957], [8.536, 5.614, 23.806], [9.689, 0.36, 23.376], [5.696, 0.366, 21.793], [1.85, 2.106, 22.281], [1.91, 3.92, 18.141], [5.725, 9.107, 23.74], [9.597, 3.202, 14.185], [7.102, 5.608, 22.278], [2.916, 2.162, 17.363], [8.217, 3.859, 21.998], [6.893, 3.7, 18.09], [3.287, 5.609, 23.804], [5.912, 7.396, 19.542], [7.104, 9.111, 22.277], [7.004, 5.48, 20.166], [5.261, 6.69, 14.379], [9.87, -0.198, 16.964], [8.399, 9.254, 16.366], [4.434, 7.353, 23.368], [1.849, 5.603, 22.28], [8.538, 9.11, 23.804], [3.009, 5.598, 18.256], [0.476, 5.611, 23.752], [7.101, 2.11, 22.283], [0.739, 9.627, 15.71], [3.983, 5.421, 16.559], [6.759, 9.097, 20.154], [6.781, 2.068, 20.176], [4.59, 5.575, 19.4], [7.151, 6.963, 18.012], [9.366, 0.577, 19.059], [3.972, 0.373, 17.153], [8.538, 2.109, 23.812], [5.725, 5.608, 23.745], [0.477, 2.106, 23.755], [2.966, 3.855, 21.996], [7.291, 7.708, 15.644], [4.834, 4.478, 15.022], [10.485, 5.135, 12.374], [1.065, 3.037, 13.925], [5.285, 0.108, 19.375], [4.56, 2.704, 16.192], [9.045, 1.763, 16.734], [3.017, 8.662, 14.686], [10.456, 8.964, 18.446], [1.514, 0.614, 17.856], [1.983, 7.252, 17.956], [6.568, 0.739, 17.726], [1.406, 2.143, 20.152], [0.931, 1.164, 13.464], [4.615, 8.35, 13.508], [8.984, 4.907, 16.627], [2.615, 9.162, 16.906], [9.46, 7.189, 12.233], [1.143, 9.532, 13.56], [4.356, 0.688, 14.203], [9.883, 2.778, 11.19], [6.876, 2.005, 14.987]]}, "notes_on_the_results": {"known_limit": "Where our DFT code holds a lanthanide's 4f shell in the core, it uses pslibrary's PAW files with an added f projector. That projector was set by agreement with VASP, so a repeat in VASP isn't wholly independent. "}, "run_times": ["melt and quench of 2 cells with the learned potential PET-MAD, 64 runs (166 atoms): 2,064 to 7,037 s each on 4 vCPUs (AMD EPYC, Intel Xeon).", "r²SCAN relaxation in our DFT code, 128 runs (166 atoms): 518 to 2,985 s each on 16 vCPUs (AMD EPYC, Intel Xeon).", "HSE06 single point in our DFT code, 4 runs (166 atoms): 875 to 1,582 s each on 16 vCPUs (AMD EPYC, Intel Xeon)."]}